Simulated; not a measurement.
{"material": "amorphous Sc₂Ti₂O₇ on 4H-SiC", "family": "amorphous insulators on GaN and silicon carbide", "design": {"channel": "4H-SiC", "host": "Ti", "guest": "Sc", "share": 0.5, "nitrogen": 0}, "what": "one cell of amorphous Sc₂Ti₂O₇", "formula": "Sc20Ti20O70", "method": "Quenched from the melt with the learned potential PET-MAD, which also gave the vibrations, and relaxed with its cell in r²SCAN (our DFT code). The gap with vibrations is from one snapshot, so its difference from the gap at rest is noisy. A gap is at Γ. It passes over one filled level for every 20 anions, and up to as many empty ones that are spread over fewer than ten atoms. The optical permittivity is from r²SCAN in VASP.", "check_against_measurements": {"summary": "Barriers for holes were compared with 18 photoemission values from three groups, mostly of simple oxides on GaN. A change of insulator within one group's values was 0.63 eV off, against 1.03 eV for predicting no change, but among the metal oxides alone it was hardly better than predicting no change. Barriers for electrons failed the same check (1.6 eV off, no better than no change), and oxynitrides, the interface's own dipole and the other properties are unchecked.", "properties": {"barrier for holes": {"bar": "missed, with an error in a change of 0.63 eV, where 0.5 was allowed and predicting no change gives 1.03", "least_change_taken_as_resolved": "0.65 eV"}}, "failed": {"barrier for electrons": "an error in a change of 1.63 eV, against a bar of 0.50 and 1.60 for predicting no change"}}, "known_limit": "Against 12 measured cases on GaN and SiC, ten of this method's conduction edges were within about 0.8 eV, as often high as low. MgO's was about 3 eV too low, and that of an oxide of Al and Ti 1.5 eV too high. So a change in the barrier for electrons between insulators was no better than predicting none.", "caveats": ["By our own rule, a cell is partly crystallised if its cations' strongest Bragg peak is over half a perfect crystal's. Glassy ones have 0.15 to 0.4 of it, and some lie between.", "The hybrid's gaps of these glasses can miss those of real films by about 2 eV either way. Silica's is 9.9 eV against a measured 8.9 (Afanas'ev and Stesmans, 2000), and MgO's barriers on GaN are 2.3 eV for holes and 0.1 for electrons, against a measured 1.2 and 2.8 (Supardan and colleagues, 2019)."], "quench_ps": 14.4, "partly_crystallised": false, "density_g_cm3": 3.399, "optical_permittivity_zz": 4.345, "gap_ev": {"r2scan": 3.468, "hse06": 4.679, "dielectric_dependent_pbe0": 5.257, "dielectric_dependent_pbe0_with_vibrations": 5.016}, "cations": {"Sc": {"anions_around": 6.1, "median_bond_angstrom": 2.121}, "Ti": {"anions_around": 5.05, "median_bond_angstrom": 1.892}}, "largest_force_left_ev_angstrom": 0.047, "structure_from_learned_potential": {"lattice_angstrom": [[11.331, 0.0, 0.0], [0.0, 11.331, 0.0], [0.0, 0.0, 11.331]], "sites_fractional": [["Ti", 0.0478, 0.0251, 0.6482], ["O", 0.9739, 0.4196, 0.9853], ["O", 0.2007, 0.6952, 0.777], ["Ti", 0.7272, 0.765, 0.5448], ["Sc", 0.8759, 0.1954, 0.8088], ["Ti", 0.4081, 0.4096, 0.7456], ["O", 0.6363, 0.8756, 0.9779], ["Sc", 0.9436, 0.6011, 0.9776], ["Sc", 0.712, 0.0167, 0.6839], ["O", 0.6536, 0.6275, 0.5077], ["Sc", 0.9166, 0.1057, 0.1294], ["O", 0.652, 0.843, 0.6645], ["O", 0.2991, 0.2695, 0.3818], ["Sc", 0.1401, 0.7696, 0.072], ["Sc", 0.1722, 0.2174, 0.7949], ["Sc", 0.1686, 0.5226, 0.8187], ["O", 0.0005, 0.7756, 0.9597], ["O", 0.314, 0.9194, 0.6816], ["Sc", 0.2344, 0.0704, 0.031], ["O", 0.5177, 0.3184, 0.8358], ["O", 0.5145, 0.6284, 0.0035], ["O", 0.4109, 0.8286, 0.8528], ["O", 0.8084, 0.0026, 0.8328], ["Ti", 0.986, 0.3938, 0.6147], ["O", 0.2346, 0.5259, 0.3685], ["O", 0.8485, 0.9482, 0.0581], ["Sc", 0.5772, 0.6804, 0.3369], ["O", 0.1512, 0.358, 0.2204], ["O", 0.7845, 0.5311, 0.0144], ["O", 0.8399, 0.22, 0.4027], ["O", 0.1795, 0.1175, 0.6414], ["O", 0.7871, 0.3532, 0.865], ["O", 0.5331, 0.0274, 0.7366], ["O", 0.1408, 0.7338, 0.5255], ["Ti", 0.9575, 0.7368, 0.2523], ["Ti", 0.3667, 0.5655, 0.0115], ["O", 0.6698, 0.3403, 0.1123], ["O", 0.8932, 0.088, 0.6177], ["O", 0.195, 0.9071, 0.948], ["O", 0.577, 0.1166, 0.9591], ["Sc", 0.3467, 0.0655, 0.584], ["O", 0.6811, 0.0493, 0.1545], ["O", 0.9985, 0.5885, 0.8101], ["O", 0.7015, 0.0571, 0.4996], ["Ti", 0.1048, 0.3695, 0.0606], ["Ti", 0.8111, 0.3545, 0.0269], ["O", 0.4083, 0.9842, 0.0654], ["O", 0.0405, 0.3387, 0.4808], ["Ti", 0.476, 0.1566, 0.8242], ["O", 0.1004, 0.8333, 0.2328], ["Sc", 0.6701, 0.6355, 0.0908], ["O", 0.0433, 0.9757, 0.4901], ["O", 0.0711, 0.8858, 0.7369], ["Sc", 0.7333, 0.88, 0.2064], ["O", 0.0057, 0.1072, 0.2976], ["O", 0.3093, 0.7095, 0.0574], ["Ti", 0.5227, 0.0857, 0.121], ["O", 0.8083, 0.7195, 0.1803], ["O", 0.8251, 0.3723, 0.6109], ["O", 0.4489, 0.7101, 0.656], ["O", 0.0172, 0.3084, 0.7451], ["O", 0.4717, 0.135, 0.4575], ["O", 0.9783, 0.6357, 0.3726], ["Sc", 0.6721, 0.3729, 0.7383], ["O", 0.3851, 0.4572, 0.5822], ["O", 0.577, 0.7769, 0.1823], ["O", 0.3278, 0.1287, 0.8726], ["O", 0.2737, 0.0273, 0.4236], ["O", 0.2418, 0.3747, 0.7544], ["Sc", 0.8882, 0.038, 0.4282], ["Ti", 0.4911, 0.5887, 0.5673], ["Ti", 0.3552, 0.1211, 0.3179], ["Ti", 0.5383, 0.3956, 0.1945], ["O", 0.3873, 0.4521, 0.1384], ["O", 0.1639, 0.2447, 0.9843], ["Sc", 0.9979, 0.2817, 0.32], ["Ti", 0.2455, 0.8427, 0.8067], ["O", 0.1888, 0.5001, 0.9984], ["Sc", 0.9874, 0.9452, 0.9193], ["O", 0.4557, 0.2164, 0.1836], ["Sc", 0.1303, 0.9807, 0.3283], ["O", 0.0284, 0.642, 0.1375], ["O", 0.4092, 0.2281, 0.6669], ["O", 0.6632, 0.8418, 0.3996], ["Sc", 0.4468, 0.3075, 0.4993], ["Ti", 0.7518, 0.2367, 0.5363], ["O", 0.0567, 0.0423, 0.0553], ["Sc", 0.4701, 0.8163, 0.0281], ["O", 0.0306, 0.0951, 0.8146], ["O", 0.9292, 0.2927, 0.1559], ["O", 0.7124, 0.1948, 0.7075], ["O", 0.0641, 0.5398, 0.6027], ["O", 0.4721, 0.9225, 0.5337], ["O", 0.3615, 0.5279, 0.8528], ["O", 0.5568, 0.4978, 0.7045], ["Ti", 0.7191, 0.0096, 0.9738], ["O", 0.2416, 0.0783, 0.211], ["O", 0.6219, 0.319, 0.5261], ["O", 0.8317, 0.177, 0.9856], ["Ti", 0.1146, 0.603, 0.4571], ["Ti", 0.2955, 0.408, 0.29], ["Sc", 0.031, 0.7133, 0.6804], ["O", 0.4417, 0.6397, 0.4238], ["O", 0.4721, 0.3943, 0.3395], ["O", 0.8739, 0.7609, 0.5939], ["Ti", 0.4766, 0.859, 0.7027], ["O", 0.4885, 0.0069, 0.2818], ["O", 0.6118, 0.54, 0.2259], ["O", 0.8795, 0.9002, 0.3091], ["Ti", 0.5615, 0.9907, 0.4282]]}, "structure_after_r2scan": {"lattice_angstrom": [[11.117, 0.034, 0.018], [0.034, 11.457, 0.195], [0.018, 0.195, 11.42]], "sites_fractional": [["Ti", 0.0485, 0.0219, 0.6607], ["O", 0.9598, 0.4137, 0.0278], ["O", 0.2128, 0.7026, 0.7595], ["Ti", 0.7263, 0.7733, 0.5502], ["Sc", 0.8769, 0.189, 0.8166], ["Ti", 0.4088, 0.3994, 0.7301], ["O", 0.6409, 0.8407, 0.9799], ["Sc", 0.9647, 0.602, 0.9697], ["Sc", 0.7094, 0.0284, 0.6878], ["O", 0.6643, 0.6334, 0.5138], ["Sc", 0.9129, 0.0866, 0.1599], ["O", 0.6593, 0.8554, 0.6724], ["O", 0.295, 0.2658, 0.3655], ["Sc", 0.1417, 0.7868, 0.0874], ["Sc", 0.1731, 0.2148, 0.7956], ["Sc", 0.1734, 0.5324, 0.7902], ["O", 0.0116, 0.7775, 0.9745], ["O", 0.3156, 0.9209, 0.6851], ["Sc", 0.2317, 0.0711, 0.043], ["O", 0.5177, 0.3172, 0.8362], ["O", 0.5161, 0.5941, 0.0356], ["O", 0.4194, 0.8223, 0.8523], ["O", 0.8009, 0.0092, 0.8418], ["Ti", 0.9817, 0.3933, 0.6064], ["O", 0.2435, 0.5153, 0.3479], ["O", 0.844, 0.9352, 0.0658], ["Sc", 0.6001, 0.6791, 0.3364], ["O", 0.1398, 0.353, 0.2042], ["O", 0.7932, 0.5927, 0.9809], ["O", 0.8662, 0.2432, 0.4425], ["O", 0.1805, 0.1176, 0.6464], ["O", 0.8034, 0.3447, 0.8803], ["O", 0.5246, 0.0349, 0.7248], ["O", 0.1435, 0.7019, 0.5076], ["Ti", 0.9687, 0.6944, 0.258], ["Ti", 0.3553, 0.5607, 0.9941], ["O", 0.6537, 0.3518, 0.094], ["O", 0.8919, 0.0847, 0.6398], ["O", 0.1975, 0.9131, 0.9498], ["O", 0.5709, 0.0987, 0.9493], ["Sc", 0.3519, 0.0723, 0.5881], ["O", 0.6658, 0.037, 0.1367], ["O", 0.0045, 0.6065, 0.8021], ["O", 0.7001, 0.0796, 0.5079], ["Ti", 0.1151, 0.3752, 0.0465], ["Ti", 0.8135, 0.3175, 0.0459], ["O", 0.4023, 0.9642, 0.0646], ["O", 0.0589, 0.3769, 0.4675], ["Ti", 0.4777, 0.1579, 0.8215], ["O", 0.073, 0.8214, 0.2555], ["Sc", 0.6883, 0.6681, 0.0795], ["O", 0.0341, 0.9686, 0.5075], ["O", 0.0688, 0.8813, 0.7441], ["Sc", 0.7284, 0.8897, 0.2251], ["O", 0.0265, 0.1172, 0.3202], ["O", 0.3033, 0.7066, 0.044], ["Ti", 0.5032, 0.0758, 0.1103], ["O", 0.8087, 0.7274, 0.219], ["O", 0.8142, 0.3934, 0.6194], ["O", 0.4586, 0.7172, 0.6429], ["O", 0.0124, 0.2979, 0.7306], ["O", 0.4681, 0.1433, 0.4524], ["O", 0.9842, 0.587, 0.3762], ["Sc", 0.6811, 0.3834, 0.7647], ["O", 0.3839, 0.4599, 0.5717], ["O", 0.5695, 0.7824, 0.19], ["O", 0.3285, 0.1287, 0.8711], ["O", 0.2705, 0.0291, 0.4353], ["O", 0.2433, 0.3721, 0.7572], ["Sc", 0.8901, 0.0653, 0.4479], ["Ti", 0.4985, 0.5899, 0.5642], ["Ti", 0.3471, 0.113, 0.313], ["Ti", 0.5435, 0.4482, 0.1585], ["O", 0.3619, 0.441, 0.1094], ["O", 0.1544, 0.2401, 0.9803], ["Sc", 0.0035, 0.2885, 0.3229], ["Ti", 0.2478, 0.8433, 0.8113], ["O", 0.172, 0.5101, 0.9704], ["Sc", 0.9884, 0.9455, 0.9319], ["O", 0.3932, 0.1836, 0.1505], ["Sc", 0.1276, 0.967, 0.351], ["O", 0.0456, 0.6306, 0.1405], ["O", 0.4122, 0.2401, 0.6573], ["O", 0.6706, 0.8505, 0.4066], ["Sc", 0.4424, 0.319, 0.4745], ["Ti", 0.7405, 0.2617, 0.5438], ["O", 0.0568, 0.0249, 0.0747], ["Sc", 0.4639, 0.8045, 0.0364], ["O", 0.0342, 0.0906, 0.8259], ["O", 0.8862, 0.2658, 0.19], ["O", 0.7063, 0.2115, 0.709], ["O", 0.0761, 0.526, 0.6215], ["O", 0.477, 0.9315, 0.5322], ["O", 0.3674, 0.5284, 0.841], ["O", 0.56, 0.4915, 0.6947], ["Ti", 0.7115, 0.9837, 0.9802], ["O", 0.2376, 0.0334, 0.2218], ["O", 0.6185, 0.3378, 0.4889], ["O", 0.8426, 0.1652, 0.0005], ["Ti", 0.1249, 0.5604, 0.4574], ["Ti", 0.2965, 0.3987, 0.2652], ["Sc", 0.0405, 0.7189, 0.6609], ["O", 0.4591, 0.6257, 0.414], ["O", 0.4694, 0.3937, 0.2973], ["O", 0.8798, 0.7652, 0.5788], ["Ti", 0.4801, 0.8589, 0.7022], ["O", 0.4922, 0.0175, 0.2821], ["O", 0.6423, 0.5511, 0.2232], ["O", 0.8389, 0.9933, 0.3019], ["Ti", 0.5662, 0.0071, 0.4313]]}, "run_times": ["r²SCAN and HSE06 on the channel's crystal in our DFT code (8 atoms): 8 s on 16 vCPUs (Intel Xeon).", "melt, quench and vibrations of the glass with PET-MAD, 6 runs (110 atoms): 2,311 to 3,301 s each on 4 vCPUs (AMD EPYC).", "r²SCAN relaxation of the glass in our DFT code, 6 runs (110 atoms): 186 to 826 s each on 16 vCPUs (AMD EPYC, Intel Xeon).", "levels of the glass in our DFT code, once with HSE06 and twice with dielectric-dependent PBE0, 6 runs (110 atoms): 238 to 871 s each on 16 vCPUs (AMD EPYC, Intel Xeon).", "melt and quench of the insulator on the channel with PET-MAD, 10 runs (279 atoms): 849 to 1,661 s each on 16 vCPUs (AMD EPYC, Intel Xeon).", "r²SCAN relaxation of the stack in our DFT code, 10 runs (375 atoms): 186 to 400 s each on 16 vCPUs (AMD EPYC, Intel Xeon)."]}